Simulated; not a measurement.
{"formula": "KLaFeAmO6", "space_group": "F-43m", "property": "refractive index and optical absorption", "method": {"name": "r²SCAN+U by independent particles, moved to HSE06's gap, without excitons, local fields, phonons or spin–orbit coupling", "program": "dft", "known_error": "We have no test on magnets, and in our tests on 54 other crystals with direct gaps over 1.2 eV, it missed the refractive index measured below the gap by 3% on average."}, "notes": ["Spin–orbit coupling, which is left out, splits a partly filled f shell, and may change the gap and this spectrum markedly.", "The onsets share the error of HSE06's gap. We have no test on such magnets, and in our tests on four magnetic dioxides of actinides HSE06 missed the measured gap by 0.3 eV on average.", "The remaining notes are on the crystal's structure and ground state.", "Nearly all the compounds of Am from which the hull is built are copies of like elements' compounds, so a missing competing phase is likelier than usual.", "A partly filled 5f shell has several states in r²SCAN, and a calculation can end in one that is up to 0.1 eV per atom above the lowest, with another gap and another ranking of the magnetic orders. In our tests against measurement, r²SCAN bound trivalent americium too weakly, by about 0.8 eV for each Am atom, and tetravalent by 0.4. So it can make americium divalent where it really isn't.", "The ground state's moments on americium are the spins alone, without the orbital moments that spin–orbit coupling brings. In trivalent americium, the usual kind, the orbital moment cancels the spin, so americium may really have no moment.", "r²SCAN puts the filled 5f levels of americium too high and the empty ones too low, so the real gap may be much wider than r²SCAN's, as it was by 1.5 to 2 eV in our tests of three dioxides.", "r²SCAN+U can choose the wrong magnetic order, or give one to a crystal that really has none."], "caution": "Some of these results are doubtful; see the notes after them.", "structure": {"cell": {"a": 8.144}, "sites": [["K", "4a", 0, 0, 0], ["La", "4b", 0.5, 0.5, 0.5], ["Fe", "4c", 0.25, 0.25, 0.25], ["Am", "4d", 0.75, 0.75, 0.75], ["O", "24g", 0.0081, 0.25, 0.25]], "relaxed_in": "r²SCAN+U (U = 2.5 eV on Fe)", "starting_structure": "a guess, made by putting other elements into another crystal's structure, with its cell estimated from like compounds, by learned potentials and a fit to DFT's volumes"}, "values": {"refractive_index_at_long_wavelengths": 2.36, "electronic_permittivity": 5.58, "refractive_index_at_589_nm": 2.52, "abbe_number": null, "onset_of_direct_absorption_at_1_per_μm_eV": 2.88, "onset_above_band_gap_eV": 0.46, "onset_of_direct_absorption_at_10_per_μm_eV": 3.42, "direct_absorption_at_589_nm_per_μm": 0, "efficiency_of_an_ideal_solar_cell_0.5_μm_thick_by_direct_absorption_percent": 5.2}, "ground_state": {"method": "r²SCAN+U", "program": "dft", "energy_above_hull_meV_per_atom": 127, "magnetic_order": "ferromagnetic"}, "notes_on_the_results": {"notes": ["Every transition is moved up by 1.45 eV, which makes the least direct gap 2.42 eV, as in HSE06. That is also its band gap.", "The transition across r²SCAN+U's least direct gap, at L, is forbidden or nearly so: its Kane energy 2|p|²/m is under 0.01 eV. No transition at that point up to 3.0 eV higher has a mean Kane energy of 1 eV.", "Direct absorption that is under 1 per μm, but can still matter in a thick piece, begins at the least direct gap of 2.42 eV.", "Up to 9 eV, the mean ε₂, smoothed by 0.1 eV, has peaks of 6.3 at 3.7 eV, 7.0 at 4.3 eV, 7.1 at 5.8 eV and 4.6 at 8.3 eV.", "The index rises by 0.1534 from 656 to 486 nm, for an Abbe number of 9.9, which doesn't count, since the crystal absorbs at or near those wavelengths.", "Sunlight (AM1.5G) offers 7.3 mA/cm² above the band gap of 2.42 eV, of which a film 500 nm thick on a mirror, with no reflection at its front, absorbs 2.7. With only the radiative loss of a perfect absorber with that gap, a film's efficiency would be 5.2%. That is as uncertain as the absorption near the edge.", "The shift exceeds the gap that it corrects, so the strength of the absorption near the edge is uncertain. Where that absorption is strong, the index is uncertain too, even at long wavelengths. In a magnet one shift for all transitions is crude, and those within an ion's own shell, which colour many such crystals, are missing. With Am, spin–orbit coupling could lower the edge by anything from almost nothing to about 1.2 eV, and no value from this spectrum is corrected for that. If p, d or f levels of Am form a band edge, spin–orbit coupling mixes them, which can brighten a weak or forbidden transition, though not one that parity forbids. r²SCAN+U misplaces the f levels of La and Am, so the transitions from or to them are unreliable."]}, "run_times": {"this_property": ["HSE06 single point, 2 runs (10 atoms, 4×4×4 k-mesh, spin-polarised): 16 to 17 s each on 16 vCPUs (AMD EPYC).", "PBEsol+U single point, 2 runs (10 atoms, 16 k-points, spin-polarised): 4 to 5 s each on 4 vCPUs (Intel Xeon).", "PBEsol+U search for the lowest filling of the orbitals (10 atoms, 16 k-points, spin-polarised, light settings): 25 s on 4 vCPUs (Intel Xeon).", "r²SCAN+U single point with independent-particle optics, 2 runs (10 atoms, 7×7×7 k-mesh, spin-polarised): 42 s (1 k-point for the optics, 43 empty bands) and 4.5 min (59 empty bands, k·p interpolation between the k-points) on 4 vCPUs (Intel Xeon).", "Together these used 32 vCPU-minutes."]}}